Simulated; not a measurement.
{"formula": "NbO2", "space_group": "I4_1/a", "property": "the elastic constants, and the bulk, shear and Young's moduli", "method": {"name": "small strains, starting from the crystal as relaxed in LDA", "program": "our DFT code", "run_in": "LDA", "as_run": ["Our DFT code strained the relaxed crystal, in LDA."], "in_general": "The cell is strained slightly along each independent direction, its atoms are relaxed, and the elastic constants are read from the stresses, in the ground state's own method and magnetic order. The moduli are Hill's means for a dense polycrystal at 0 K. They say how a perfect crystal gives at first, and nothing of when it yields or breaks. Our DFT code, VASP or ABINIT gives the forces and stresses, and our own scripts fit the constants to them. Outside our DFT code they also relax the atoms, and they correct VASP's stress for its cutoff."}, "notes": ["Our DFT code strained the relaxed crystal, in LDA."], "structure": {"origin_choice": 2, "cell": {"a": 13.508, "c": 5.965}, "sites": [["Nb", "16f", 0.112, 0.1209, 0.4747], ["Nb", "16f", 0.124, 0.3812, 0.223], ["O", "16f", 0.014, 0.3717, -0.0227], ["O", "16f", 0.0295, 0.378, 0.5103], ["O", "16f", 0.1241, 0.0235, 0.7507], ["O", "16f", 0.1266, 0.0122, 0.2515]], "relaxed_in": "LDA", "starting_structure": "a measured one from the Crystallography Open Database"}, "values": {"bulk_modulus_in_GPa": 236, "shear_modulus_in_GPa": 83, "Young's_modulus_in_GPa": 222}, "notes_on_the_results": {"notes": ["Elastic constants in GPa (atoms relaxed under strains of about 1%, x along a and y in the plane of a and b): C₁₁ = 355, C₁₂ = 123, C₁₃ = 194, C₃₃ = 426, C₄₄ = 87.0, C₆₆ = 49.3, C₁₆ = 0.2.", "A polycrystal, by Hill's mean: bulk modulus 236 GPa, shear modulus 82.7 GPa, Young's modulus 222 GPa, Poisson's ratio 0.34."]}, "run_times": {"this_calculation": ["Our DFT code, LDA relaxation in a fixed cell for the elastic constants, 5 runs (48 atoms, 8×8×8 k-mesh): from 69 s (3 steps) to 26 min (10 steps) on 16 vCPUs, summing to 76 min.", "Our DFT code, LDA single point for the elastic constants (48 atoms, 8×8×8 k-mesh): 29 s on 16 vCPUs (AMD EPYC).", "Together these used 20 vCPU-hours."]}}